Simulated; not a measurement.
{"subject": "Diffusion of one W adatom on one layer of pseudomorphic Cu on Pt(111)", "series": ["Adatoms on one layer of pseudomorphic Cu on Pt(111), in which the adatom changes", "W adatoms on Pt(111), with a pseudomorphic cap beneath them, in which the cap changes"], "substrate": "The cell has Cu₁₆Pt₄₈ and one adatom, in 11.10 × 11.10 Å at 60°, and is 22.3 Å high. It was cut from the fcc crystal (a = 3.926 Å in r²SCAN+rVV10), with close-packed rows along x, and its lowest 32 atoms are held. The added element's arrangement is a chosen model, begun on the sites that continue the metal's own stacking, and wasn't compared with others, such as mixed, clustered or misfitted ones. The clean slab was relaxed in each semilocal method, also from one random shake, which found nothing lower by over 0.02 eV. No other reconstruction was tried, whatever the real face does.", "method": {"r²SCAN+rVV10": "Plane-wave PAW in the DFT code, with a cutoff of 570 eV (the middle of a smooth one), 3 × 3 k-points centred on Γ, Gaussian smearing of 0.15 eV extrapolated to zero, and a dipole correction. Spin is collinear, with a free moment. Each site and saddle is converged to 0.03 eV/Å on DFT's own forces, and each saddle's DFT curvature along its path is negative or nearly zero, unless a doubt says otherwise. Forces had an SCF tolerance of 1e-6 eV an atom, which is looser than the default. Each energy had the default, and the program's search for lower electronic states.", "PBEsol": "Converged in the same way at its own lattice constant (-0.2%), with a cutoff of 420 eV. Its points began at r²SCAN+rVV10's, and it had no search of its own for other sites or paths.", "RPBE": "Converged in the same way at its own lattice constant (+1.7%), with a cutoff of 420 eV. Its points began at r²SCAN+rVV10's, and it had no search of its own for other sites or paths.", "search": "The learned potential PET-MAD-S v1.6.0, corrected to this case's 7 r²SCAN+rVV10 points, proposed the structures. From 6 unlike places it found 1 site and traced 1 path between sites. Exchange with the surface's atoms isn't covered. Every energy here is DFT's, but which sites a saddle joins, and the stability of each point in other directions, rest on that corrected potential.", "left_out": "The energies have no zero-point or thermal part, and no spin–orbit coupling. The cell is neutral, and the surface has no defects but those named."}, "known_errors": ["No measurement on a strained, capped, alloyed or partly covered metal was compared. Against 87 measured barriers on flat faces, mostly of metals, r²SCAN+rVV10's median error is 26% (0.08 eV), more often too high than too low, which misses our mark of 20%. Between cases that share an adatom or a substrate and differ by over 0.1 eV, it has the right order in 169 of 186 pairs, with a mean error of 47% of the mean difference. The measurements have errors too, and those of different laboratories sometimes differ severalfold. On the 67 that all three have, the median errors are 25% in r²SCAN+rVV10, 26% in PBEsol and 19% in RPBE.", "Against 26 measured adsorption energies of metal atoms, nearly all on metals, r²SCAN+rVV10's median error is 26% (0.53 eV; always guessing the measured median gives 15%), and it binds too strongly in 21. That misses our mark of 10%.", "A harder search from other starts, begun on another potential, was made for 24 random cases of this sort. It changed none of 31 barriers by over 0.03 eV, and 2 more had a value in only one of the searches. Rearranged structures are only met by chance, and it met one over 0.1 eV below the usual search's lowest in 1 of those cases. In one its lowest site was 1.6 eV (20%) higher.", "In 15 random cases on flat metals, two more layers with a finer k-mesh and more vacuum changed barriers by a mean of 0.01 eV (2% of their mean size) and at most 0.03 eV, and adsorption energies by a mean of 0.04 eV (1% or less of their mean size) and at most 0.14 eV. In 1 case the larger cell gave no barrier. In one more the two cells' lowest sites were unlike structures, 2.8 eV apart.", "In 11 random cases on flat metals, a wider cell changed barriers by a mean of 0.01 eV (3% of their mean size) and at most 0.07 eV, and adsorption energies by a mean of 0.04 eV (1% of their mean size) and at most 0.11 eV. In one more the two cells' lowest sites were unlike structures, 1.1 eV apart."], "meanings": "An adsorption energy is from the clean slab and the free atom, and is negative where the atom binds. A barrier for hopping is the highest saddle on the lowest route that was found from the adatom's lowest site to a copy of it, less that site's energy. A structure counts as rearranged, and not as a site, if an atom of the slab has left its place, or if the adatom lies over 2 Å below where it would touch the slab from above (by covalent radii).", "doubts": ["Some of these results are doubtful; see the notes after them."], "energies_eV": {"adsorption energy": {"r²SCAN+rVV10": -4.845, "PBEsol": -5.736, "RPBE": -4.124}, "adsorption energy in the rearranged structure": {"r²SCAN+rVV10": -6.252}}, "not_found": ["r²SCAN+rVV10 has no barrier for hopping in the easiest direction, as the paths that were tried lead down into a rearranged structure."], "agreement_between_methods": ["The adsorption energy spans 1.612 eV among these 3 methods, or 33% of their mean size.", "They agree on the sign of each energy that more than one of them gives."], "sites_and_saddles_in_r²SCAN+rVV10": {"lowest site": {"nearest_neighbours_A": "1 Pt at 2.32, 3 Cu at 2.40, 2 Cu at 2.72", "height_over_the_clean_slab's_outermost_atom_A": 0.16, "most_displaced_atom_of_the_slab": "Cu, by 0.86 Å", "adatom's_Bader_charge_e": 0.84, "adatom's_Hirshfeld_moment_muB": 0.36, "cell's_moment_muB": 6.17, "change_in_the_work_function_eV": 0.16, "atoms_around_the_adatom_A": "W 0.00 0.00 0.00; Pt 0.00 0.04 -2.32; Cu 2.06 1.23 0.05; Cu -2.06 1.23 0.05; Cu 0.00 -2.40 0.02; Cu -2.37 -1.33 -0.05; Cu 2.37 -1.33 -0.05; Cu 0.00 2.77 -0.05; Pt 1.38 -2.37 -2.20; Pt -1.39 -2.37 -2.20; Pt 2.78 0.05 -2.18; Pt -2.79 0.05 -2.18; Pt 1.40 2.44 -2.18; Pt -1.40 2.44 -2.18"}, "rearranged structure": {"energy_over_the_lowest_site_eV": -1.407, "nearest_neighbours_A": "1 Cu at 2.48, 1 Pt at 2.50, 2 Pt at 2.53, 2 Cu at 2.71, 2 Cu at 2.72, 2 Cu at 2.86", "height_over_the_clean_slab's_outermost_atom_A": -0.11, "most_displaced_atom_of_the_slab": "Cu, by 2.41 Å, with its neighbours 2 Cu at 2.37, 1 W at 2.48 Å", "adatom's_Bader_charge_e": 0.97, "adatom's_Hirshfeld_moment_muB": 0.0, "change_in_the_work_function_eV": -0.12, "atoms_around_the_adatom_A": "W 0.00 0.00 0.00; Cu 1.47 -0.85 1.80; Pt 1.43 -0.82 -1.87; Pt 0.01 1.64 -1.93; Pt -1.42 -0.83 -1.93; Cu -2.71 0.01 0.14; Cu -1.36 2.34 0.14; Cu 1.37 2.34 0.16; Cu -1.34 -2.36 0.16; Cu 2.86 0.12 0.15; Cu 1.32 -2.53 0.15; Pt -2.79 1.61 -1.92; Pt 2.79 1.62 -1.93; Pt -0.01 -3.23 -1.93"}}, "clean_surface": {"work_function_eV": {"r²SCAN+rVV10": 4.71, "PBEsol": 4.73, "RPBE": 4.43}, "top_layer's_d_band_centre_from_the_Fermi_level_eV": {"r²SCAN+rVV10": {"Cu": -2.01}}}, "free_atom": {"moment_muB": {"r²SCAN+rVV10": 6.0, "PBEsol": 6.0, "RPBE": 6.0}, "note": "Each is that method's lowest state, while the real atom has 4 unpaired electrons (by ASE's table)."}, "notes_on_the_results": {"doubts": ["The search met a structure in which the atom has gone beneath the surface, or displaced or reacted with its atoms, and which is 1.41 eV lower in r²SCAN+rVV10. So any barriers are those of a metastable adatom, and the barrier to that structure, which wasn't calculated, may be lower.", "At the lowest site the atom lies at least partly within the top layer, so it is no ordinary adatom, and a hop's barrier includes its climb out.", "For the clean slab, the program warned in r²SCAN+rVV10 that it couldn't rule out a lower magnetic state."]}, "run_times": ["r²SCAN+rVV10 relaxation of a bulk metal in the DFT code (1 atoms): 10 s on 8 vCPUs (AMD EPYC).", "r²SCAN+rVV10 relaxation of a clean slab (64 atoms): 1,354 s on 16 vCPUs (AMD EPYC).", "search for sites and paths on the learned potential PET-MAD-S v1.6.0 (65 atoms): 127 s on 8 vCPUs (Intel Xeon).", "r²SCAN+rVV10 single points that steer the search in the DFT code, 2 runs (65 atoms): 15 to 22 s each on one H100.", "search for sites and paths on the learned potential PET-MAD-S v1.6.0, corrected to the DFT points so far, 3 runs (65 atoms): 152 to 407 s each on 8 vCPUs (AMD EPYC).", "r²SCAN+rVV10 points that settle a minimum, and its search for lower states, in the DFT code, 2 runs (65 atoms): 75 to 102 s each on one H100.", "r²SCAN+rVV10 single point of a clean slab, with the search for lower states, in the DFT code (64 atoms): 3,303 s on 16 vCPUs (Intel Xeon).", "r²SCAN+rVV10 states of a free atom in the DFT code (1 atoms): 43 s on 8 vCPUs (AMD EPYC).", "PBEsol relaxation of a bulk metal in the DFT code (1 atoms): 7 s on 8 vCPUs (AMD EPYC).", "PBEsol relaxation of a clean slab, 2 runs (64 atoms): 18 to 202 s each on 16 vCPUs (AMD EPYC).", "PBEsol single point of a clean slab, with the search for lower states, in the DFT code (64 atoms): 336 s on 16 vCPUs (Intel Xeon 6975P-C).", "PBEsol states of a free atom in the DFT code (1 atoms): 13 s on 8 vCPUs (AMD EPYC).", "PBEsol points that settle a minimum, and its search for lower states, in the DFT code (65 atoms): 40 s on one H100.", "RPBE relaxation of a bulk metal in the DFT code (1 atoms): 8 s on 8 vCPUs (AMD EPYC).", "RPBE relaxation of a clean slab, 2 runs (64 atoms): 21 to 214 s each on 16 vCPUs (AMD EPYC).", "RPBE single point of a clean slab, with the search for lower states, in the DFT code (64 atoms): 419 s on 16 vCPUs (AMD EPYC 9755).", "RPBE states of a free atom in the DFT code (1 atoms): 13 s on 8 vCPUs (AMD EPYC).", "RPBE points that settle a minimum, and its search for lower states, in the DFT code (65 atoms): 39 s on one H100."]}